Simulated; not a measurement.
{"formula": "AgO", "space_group": "P2_1/c", "property": "surface energy and band edges", "of": {"face": "(1 1 1)", "termination": "O, with 2 Ag at 0.41 Å beneath it as cut"}, "method": {"name": "r²SCAN on a slab, with HSE06 for the band edges that are marked so", "program": "dft", "known_error": "In our tests on ten faces, ionisation energies were on average 0.4 eV off in HSE06 and 0.8 in r²SCAN, and up to 1.1 and 1.7 too low (MgO), and seven faces' affinities 0.3 and 0.4 eV off on average, and up to 0.9 and 1.2; the surface energy is untested."}, "notes": ["The band edges given are the crystal's own.", "The surface stress is rough: in our test on one face of a metal, it went from 0.8 to 1.9 N/m with the mesh and the thickness.", "The cut breaks 9.0 Ag–O (2.03 to 2.13 Å) bonds per nm², besides 9.0 Ag–O (2.88 to 2.95 Å) contacts, for the two new faces together.", "The slab is bare and stoichiometric. A learned potential (PET-OMat) chose its cut and starting positions, from which r²SCAN relaxed it, with its middle held. A reconstruction may have been missed."], "caution": "Some of these results are doubtful; see the notes after them.", "values": {"surface_energy_J_per_m2": 0.88, "ionisation_energy_eV": 5.95, "electron_affinity_eV": 5.79, "ionisation_energy_hse06_eV": 6.78, "electron_affinity_hse06_eV": 5.91, "work_function_eV": 5.88, "gap_at_face_eV": 0.0, "tensile_surface_stress_averaged_over_directions_N_per_m": 1.3, "outer_atoms_move_out_from_slab_middle_A": {"O": {"least": -0.16, "greatest": 0.21}}}, "structure": {"cell": {"a": 5.797, "b": 3.53, "c": 5.535, "beta": 107.13}, "sites": [["Ag", "2a", 0, 0, 0], ["Ag", "2d", 0.5, 0, 0.5], ["O", "4e", 0.2068, 0.1684, 0.7803]], "relaxed_in": "r²SCAN", "starting_structure": "a measured one from the Crystallography Open Database", "slab": {"atoms": 64, "thickness_A": 19.5, "surface_cell": {"a": 6.56, "b": 6.79, "gamma": 86.1}}}, "ground_state": {"method": "r²SCAN", "program": "dft", "energy_above_hull_meV_per_atom": 0, "magnetic_order": "none"}, "notes_on_the_results": {"notes": ["The face has states of its own at the Fermi level. Moments or a larger reconstruction could open a gap and lower the energy.", "HSE06 was run on a mesh that is coarse for a slab with no gap, so its band edges are less sure.", "The remaining notes are on the crystal's structure and ground state.", "In r²SCAN, a gap as narrow as this crystal's is often half the real one, or less."]}, "run_times": {"this_property": ["The learned potential PET-OMat, first guess at the structure, which DFT may not use (8 atoms): 9 s on 4 vCPUs (Intel Xeon).", "The learned potential PET-OMat, screening and relaxations of candidate slabs, 3 runs (at most 128 atoms): from 71 s (1 face) to 4.0 min (12 faces) on 16 vCPUs, summing to 6.4 min.", "r²SCAN relaxation in a fixed cell (40 atoms, 16 k-points, cell with vacuum, 6 steps): 90 s on 4 vCPUs (Intel Xeon 6975P-C).", "r²SCAN relaxation in a fixed cell (40 atoms, 36 k-points, cell with vacuum, 4 steps): 57 s on 16 vCPUs (AMD EPYC).", "r²SCAN single point (40 atoms, 72 k-points, cell with vacuum): 65 s on 16 vCPUs (AMD EPYC).", "r²SCAN single point, 2 runs: 64 s (8 atoms, 1,944 k-points) and 80 s (16 atoms, 1,080 k-points) on 4 vCPUs (Intel Xeon 6975P-C).", "r²SCAN relaxation in a fixed cell, 6 runs (cell with vacuum): from 27 s (24 atoms, 28 k-points, 7 steps) to 7.0 min (80 atoms, 36 k-points, 8 steps) on 16 vCPUs (AMD EPYC), summing to 15 min.", "r²SCAN single point, 7 runs (cell with vacuum): from 15 s (24 atoms, 40 k-points) to 4.5 min (80 atoms, 72 k-points) on 16 vCPUs (AMD EPYC), summing to 11 min.", "r²SCAN single point, 2 runs: 10 s (8 atoms, 280 k-points) and 19 s (24 atoms, 15 k-points, cell with vacuum) on 4 vCPUs (AMD EPYC).", "HSE06 single point with band energies (8 atoms, 128 k-points, bands at 2 k-points): 20 s on 16 vCPUs (Intel Xeon).", "HSE06 single point (8 atoms, 128 k-points): 31 s on 16 vCPUs (Intel Xeon).", "r²SCAN single point with band energies, 2 runs (8 atoms, bands at 1 k-point): 8 s (128 k-points) and 9 s (160 k-points) on 4 vCPUs (AMD EPYC).", "r²SCAN single point with band energies (32 atoms, 40 k-points, bands at 37 k-points, cell with vacuum): 49 s on 16 vCPUs (AMD EPYC).", "HSE06 single point, 3 runs (cell with vacuum): from 45 s (24 atoms, 15 k-points) to 2.3 min (48 atoms, 9 k-points) on 16 vCPUs (AMD EPYC), summing to 5.3 min.", "Together these used 11 vCPU-hours.", "These runs were for 3 cuts of its faces together."]}}